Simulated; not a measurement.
{"subject": "A substitution in water: the B–O bond of OO[B-:1](O)(O)[OH:2], attacked in water by H₂O₂, keeping its O–O bond, with 3 further water molecules", "context": "The etchant is met in peroxide baths. Clusters and etchants are crossed systematically, so this needn't be a workable etch, and one step's rate isn't a film's etch rate.", "cluster_smiles": "OO[B-:1](O)(O)[OH:2]", "etchant_smiles": "[OH:3]O", "numbered_atoms": "1 is the centre, 2 leaves it, and 3 or an atom like it attacks. Protons on N, O, S and halogens are free to move, so the names are of the starting forms.", "total_charge": -1, "method": {"search": "A learned potential (OrbMol-v2), with a correction for the solvent that we fitted to DFT, searched at random for the complexes, intermediates and saddles, with protons passing directly or by way of the other molecules. It kept only paths on which the named etchant breaks the named bond, though a water may bind the centre too, and which leave the cluster's other bonds whole. So an attack by another of the molecules, on another bond or on a capping group may be faster. Most of that search ran on a quicker network that we taught to copy the potential, which then refined the lowest. All structures are closed shells, so no path by way of radicals, or of the solid's own electrons and holes, was searched.", "structures_and_vibrations": "B3LYP-D4 in PySCF, in a C-PCM continuum of water with SMD's radii (but at least 2 Å for metals), then converged the lowest candidates, followed each saddle downhill to both its ends by relaxations in short steps, and gave the vibrations, by differences of its forces. Its basis is def2-SVP on H to F, and def2-TZVP on heavier atoms without the main groups' f functions, with diffuse functions on N, chalcogens and halogens. Every structure, vibration and energy here is from DFT or beyond. ", "energies": "Final energies are single points by PySCF, in the def2-TZVPD basis with density fitting, in SMD's continuum of water at 25 °C, with SMD18's radii for Br and I and at least 2 Å for each metal. Elements past Kr have def2's scalar-relativistic core potentials, and there is no other relativity, no spin–orbit coupling and no counterpoise correction. The second continuum is C-PCM, with 1.2 times the van der Waals radii (1.32 Å for H, and at least 2.4 Å for metals) and no surface tensions. The values in a vacuum are on the same structures. There most ions with two or more negative charges don't bind their last electrons, which only the basis holds in. CCSD(T) is a composite estimate of its basis limit in a vacuum, with ωB97M-V's solvation energy added: Hartree–Fock in quadruple zeta, MP2's correlation extrapolated from triple and quadruple zeta (both by PySCF), and Psi4's DLPNO-CCSD(T) less its local MP2 in triple zeta, with its normal cut-offs, but for a tight one on pairs and looser ones on triples. The bases are jun-cc-pV(n+d)Z for H, B to F and Al to Cl, cc-pwCVnZ for the d block, and aug-cc-pwCVnZ less its highest diffuse shell for the heavier p block, with core potentials from Cu on. The d block's outer cores and the heavier p block's d shells are correlated, and other cores are frozen. On 14 small reactions of ours, the local approximation was 0.014 eV (0.6% of their mean size) from canonical CCSD(T) on average, and at most 0.04 eV (3%), and bound every complex a little too weakly.", "charges_and_bond_orders": "Charges, Wiberg's bond orders (both in intrinsic atomic orbitals) and frontier levels are ωB97M-V's in SMD. Atoms are numbered by their lines in that point's own structure, and angles are in degrees.", "free_energies": "A free energy adds to each method's energy the zero-point and thermal terms of a rigid rotor and harmonic oscillator, with Grimme's free-rotor entropy for soft modes, at 1 mol/L. Each state is the lowest arrangement that was found for it, with no symmetry number or entropy of conformers, so values are for one bond. Changes of conformer and of hydrogen bonds, the moves of protons away from an intermediate's centre or within the reactants' and products' complexes, and a metal's uptake of water are all taken to be fast.", "barriers_and_rates": "The barrier is the largest rise in free energy along the path, from the separate reactants, their complex, or any intermediate that is reached before that rise's top. B3LYP-D4, with estimated thermal terms, judges which minima off the path are so reached. But where such a minimum seemed deep enough to raise the barrier, and its way in lay within about 30 kJ/mol of that top, ωB97M-V at 25 °C settles it for all methods. Every method's barrier is along the path that is lowest by ωB97M-V, which needn't be its own lowest. Rates are Eyring's, with no tunnelling or recrossing. The continuum is that of pure water at 25 °C at every temperature, which is a rough stand-in for a hot or concentrated bath, and its own entropy is counted in the energy. Bringing molecules together costs a gas's entropy here, so a barrier from the separate reactants probably grows too fast with temperature, by roughly 15 kJ/mol in 100 K, and these rates give no reliable activation energy."}, "known_errors": "These calculations missed their check against measurements, in every method. On 31 measured rates of molecules in water, ωB97M-V's barriers are 13 kJ/mol (17%) off on average, which is over a hundredfold in rate. It orders 49 of 53 clearly different pairs of molecules' rates rightly, but its differences are about as far off as the measured ones are large. Against 19 etch rates of Si, Ge and their compounds, each taken as one site's barrier, it's 27 kJ/mol (30%) off, and orders only 16 of 21 clear pairs rightly, so it doesn't predict selectivities. Its 22 activation energies are 30 kJ/mol (51%) too low on average. No molecule tested an oxidation, fluoride's attack on Si, or any bond of Si or Ge but Si–O, and nothing tested HfO₂, ZrO₂, a low-k film or any III–V compound but AlN. For four reactions of fluoroborates, ωB97M-V's barriers are 16 kJ/mol (17%) off on average. In our own tests, three new searches in place of the one, with an earlier and less thorough way of following them up, moved 102 barriers by 4 kJ/mol (6%) on average, 13 of them by over 10, and by at most 26. Converging and vibrating the structures again in a triple-zeta basis on every atom moved 21 smaller cases' barriers by 1.2 kJ/mol (1.4%) on average, and by at most 4. The forces leave out the grid's response. Adding it, on a finer grid, moved 34 structures' free energies by 0.3 kJ/mol on average (0.4% of a typical barrier), and by at most 3.", "separate_reactants": {"about": "The zero of every level is the cluster alone at 1 mol/L, and the etchant together with its waters at 1 mol/L, each in the continuum.", "cluster": {"centre": "B3", "centre's_charge": 0.9, "centre's_neighbours": [{"atoms": "B3–O6", "group": "OH, which leaves", "length_ang": 1.461, "bond_order": 0.8, "charge": -0.84, "hydrogen_bonds_accepted": 0}, {"atoms": "B3–O2", "group": "O(O)", "length_ang": 1.525, "bond_order": 0.65, "charge": -0.5, "hydrogen_bonds_accepted": 0, "angle_from_the_leaving_atom": 111}, {"atoms": "B3–O4", "group": "OH", "length_ang": 1.466, "bond_order": 0.79, "charge": -0.84, "hydrogen_bonds_accepted": 0, "angle_from_the_leaving_atom": 110}, {"atoms": "B3–O5", "group": "OH", "length_ang": 1.458, "bond_order": 0.8, "charge": -0.83, "hydrogen_bonds_accepted": 0, "angle_from_the_leaving_atom": 111}], "highest_filled_eV": -9.793, "lowest_empty_eV": 0.831}, "etchant_with_its_waters": {"molecules": "H₂O₂ + 3 H₂O", "highest_filled_eV": -10.452}}, "mechanism": "dissociative: the bond breaks before the new group binds", "lowest_path_found": [{"point": "the reactants' complex", "molecules": "BH₄O₅⁻ + H₂O₂ + 3 H₂O", "free_energy_at_25_C_kJ_per_mol": {"ωB97M-V": 9.0, "PBE0-D3(BJ)": 4.8, "r²SCAN-D4": -2.3, "LC-ωPBE-D3(BJ)": 14.3, "CCSD(T)": 14.3, "ωB97M-V in C-PCM": -7.1}, "energy_without_thermal_terms_by_ωB97M-V_kJ_per_mol": -59.2, "centre": "B3", "centre's_charge": 0.89, "centre's_neighbours": [{"atoms": "B3–O6", "group": "OH, which leaves", "length_ang": 1.468, "bond_order": 0.77, "charge": -0.78, "hydrogen_bonds_accepted": 1}, {"atoms": "B3–O2", "group": "O(O)", "length_ang": 1.523, "bond_order": 0.65, "charge": -0.45, "hydrogen_bonds_accepted": 1, "angle_from_the_leaving_atom": 103}, {"atoms": "B3–O4", "group": "OH", "length_ang": 1.461, "bond_order": 0.79, "charge": -0.77, "hydrogen_bonds_accepted": 1, "angle_from_the_leaving_atom": 107}, {"atoms": "B3–O5", "group": "OH", "length_ang": 1.458, "bond_order": 0.83, "charge": -0.82, "hydrogen_bonds_accepted": 0, "angle_from_the_leaving_atom": 115}]}, {"point": "saddle 1", "what": "Between the two ends of its descents, B3–O6 breaks and H13 moves from O7 to O6.", "unstable_mode_per_cm": "219i", "that_mode_mostly_changes": ["B3–O6"], "free_energy_at_25_C_kJ_per_mol": {"ωB97M-V": 63.4, "PBE0-D3(BJ)": 58.9, "r²SCAN-D4": 45.3, "LC-ωPBE-D3(BJ)": 73.6, "CCSD(T)": 70.7, "ωB97M-V in C-PCM": 47.8}, "energy_without_thermal_terms_by_ωB97M-V_kJ_per_mol": 0.1, "centre": "B3", "centre's_charge": 0.92, "centre's_neighbours": [{"atoms": "B3–O6", "group": "OH₂, which leaves", "length_ang": 2.047, "bond_order": 0.26, "charge": -0.73, "hydrogen_bonds_accepted": 0}, {"atoms": "B3–O2", "group": "O(O)", "length_ang": 1.44, "bond_order": 0.79, "charge": -0.42, "hydrogen_bonds_accepted": 1, "angle_from_the_leaving_atom": 97}, {"atoms": "B3–O4", "group": "OH", "length_ang": 1.375, "bond_order": 0.99, "charge": -0.78, "hydrogen_bonds_accepted": 0, "angle_from_the_leaving_atom": 100}, {"atoms": "B3–O5", "group": "OH", "length_ang": 1.385, "bond_order": 0.97, "charge": -0.76, "hydrogen_bonds_accepted": 0, "angle_from_the_leaving_atom": 101}]}, {"point": "intermediate 1", "what": "an intermediate with the bond broken and nothing in its place", "molecules": "BH₂O₄⁻ + H₂O₂ + 4 H₂O", "free_energy_at_25_C_kJ_per_mol": {"ωB97M-V": 32.1, "PBE0-D3(BJ)": 21.0, "r²SCAN-D4": 15.2, "LC-ωPBE-D3(BJ)": 35.9, "CCSD(T)": 37.0, "ωB97M-V in C-PCM": 14.4}, "energy_without_thermal_terms_by_ωB97M-V_kJ_per_mol": -18.6, "centre": "B3", "centre's_charge": 0.96, "centre's_neighbours": [{"atoms": "B3–O6", "group": "OH₂, which leaves", "length_ang": 5.059, "bond_order": 0, "charge": -0.78, "hydrogen_bonds_accepted": 1}, {"atoms": "B3–O2", "group": "O(O)", "length_ang": 1.38, "bond_order": 0.96, "charge": -0.46, "hydrogen_bonds_accepted": 0, "angle_from_the_leaving_atom": 78}, {"atoms": "B3–O4", "group": "OH", "length_ang": 1.361, "bond_order": 1.02, "charge": -0.75, "hydrogen_bonds_accepted": 1, "angle_from_the_leaving_atom": 51}, {"atoms": "B3–O5", "group": "OH", "length_ang": 1.377, "bond_order": 0.99, "charge": -0.75, "hydrogen_bonds_accepted": 0, "angle_from_the_leaving_atom": 158}]}, {"point": "saddle 2", "what": "Between the two ends of its descents, B3–O7 forms.", "unstable_mode_per_cm": "151i", "that_mode_mostly_changes": ["B3–O7"], "free_energy_at_25_C_kJ_per_mol": {"ωB97M-V": 56.0, "PBE0-D3(BJ)": 49.2, "r²SCAN-D4": 39.0, "LC-ωPBE-D3(BJ)": 63.8, "CCSD(T)": 63.3, "ωB97M-V in C-PCM": 38.4}, "energy_without_thermal_terms_by_ωB97M-V_kJ_per_mol": -0.6, "centre": "B3", "centre's_charge": 0.9, "centre's_neighbours": [{"atoms": "B3–O6", "group": "OH₂, which leaves", "length_ang": 3.634, "bond_order": 0, "charge": -0.82, "hydrogen_bonds_accepted": 1}, {"atoms": "B3–O2", "group": "O(O)", "length_ang": 1.417, "bond_order": 0.86, "charge": -0.43, "hydrogen_bonds_accepted": 0, "angle_from_the_leaving_atom": 58}, {"atoms": "B3–O4", "group": "OH", "length_ang": 1.38, "bond_order": 0.97, "charge": -0.76, "hydrogen_bonds_accepted": 1, "angle_from_the_leaving_atom": 124}, {"atoms": "B3–O5", "group": "OH", "length_ang": 1.369, "bond_order": 1.01, "charge": -0.77, "hydrogen_bonds_accepted": 0, "angle_from_the_leaving_atom": 99}, {"atoms": "B3–O7", "group": "O(O)", "length_ang": 2.278, "bond_order": 0.18, "charge": -0.52, "hydrogen_bonds_accepted": 2, "angle_from_the_leaving_atom": 44}]}, {"point": "the products' complex", "molecules": "BH₄O₆⁻ + 4 H₂O", "free_energy_at_25_C_kJ_per_mol": {"ωB97M-V": 3.5, "PBE0-D3(BJ)": 3.3, "r²SCAN-D4": -6.1, "LC-ωPBE-D3(BJ)": 10.6, "CCSD(T)": 4.5, "ωB97M-V in C-PCM": -10.6}, "energy_without_thermal_terms_by_ωB97M-V_kJ_per_mol": -57.7, "centre": "B3", "centre's_charge": 0.88, "centre's_neighbours": [{"atoms": "B3–O6", "group": "OH₂, which leaves", "length_ang": 3.824, "bond_order": 0, "charge": -0.79, "hydrogen_bonds_accepted": 1}, {"atoms": "B3–O2", "group": "O(O)", "length_ang": 1.491, "bond_order": 0.73, "charge": -0.47, "hydrogen_bonds_accepted": 0}, {"atoms": "B3–O4", "group": "OH", "length_ang": 1.458, "bond_order": 0.79, "charge": -0.77, "hydrogen_bonds_accepted": 1}, {"atoms": "B3–O5", "group": "OH", "length_ang": 1.453, "bond_order": 0.8, "charge": -0.78, "hydrogen_bonds_accepted": 1}, {"atoms": "B3–O7", "group": "O(O)", "length_ang": 1.495, "bond_order": 0.7, "charge": -0.49, "hydrogen_bonds_accepted": 0}]}], "barrier": {"at_25_C_kJ_per_mol": {"ωB97M-V": 63.4, "PBE0-D3(BJ)": 58.9, "r²SCAN-D4": 47.5, "LC-ωPBE-D3(BJ)": 73.6, "CCSD(T)": 70.7, "ωB97M-V in C-PCM": 54.9}, "range_over_the_methods_kJ_per_mol": 26.1, "that_range_as_percent_of_ωB97M-V's_barrier": 41, "by_ωB97M-V_it_runs": "from the separate reactants to saddle 1", "its_parts_by_ωB97M-V_kJ_per_mol": {"energy_in_a_vacuum": -129.1, "the_continuum": 129.2, "zero_point_energy": 8.3, "thermal_enthalpy": -4.3, "minus_T_times_entropy": 59.3}, "the_same_rise_by_the_structures'_B3LYP-D4_kJ_per_mol": 50.9}, "rates": [{"celsius": 25, "barrier_by_ωB97M-V_kJ_per_mol": 63.4, "log10_of_the_rate_per_second_with_1_mol_per_L_of_etchant": {"ωB97M-V": 1.7, "PBE0-D3(BJ)": 2.5, "r²SCAN-D4": 4.5, "LC-ωPBE-D3(BJ)": -0.1, "CCSD(T)": 0.4, "ωB97M-V in C-PCM": 3.2}, "log10_of_the_dilute_rate_constant_from_the_separate_reactants_by_ωB97M-V_L_per_mol_s": 1.7}, {"celsius": 80, "barrier_by_ωB97M-V_kJ_per_mol": 74.6, "log10_of_the_rate_per_second_with_1_mol_per_L_of_etchant": {"ωB97M-V": 1.8, "PBE0-D3(BJ)": 2.5, "r²SCAN-D4": 4.5, "LC-ωPBE-D3(BJ)": 0.3, "CCSD(T)": 0.7, "ωB97M-V in C-PCM": 4.1}}], "another_path": {"mechanism": "dissociative: the bond breaks before the new group binds", "points": ["the reactants' complex", {"point": "saddle 3", "what": "Between the two ends of its descents, B3–O6 breaks.", "unstable_mode_per_cm": "171i", "that_mode_mostly_changes": ["B3–O6"], "free_energy_at_25_C_kJ_per_mol": {"ωB97M-V": 68.4, "PBE0-D3(BJ)": 62.1, "r²SCAN-D4": 49.1, "LC-ωPBE-D3(BJ)": 75.6, "CCSD(T)": 76.9, "ωB97M-V in C-PCM": 47.5}, "energy_without_thermal_terms_by_ωB97M-V_kJ_per_mol": 21.6, "centre": "B3", "centre's_charge": 0.93, "centre's_neighbours": [{"atoms": "B3–O6", "group": "OH, which leaves", "length_ang": 2.35, "bond_order": 0.17, "charge": -0.87, "hydrogen_bonds_accepted": 2}, {"atoms": "B3–O2", "group": "O(O)", "length_ang": 1.409, "bond_order": 0.86, "charge": -0.43, "hydrogen_bonds_accepted": 0, "angle_from_the_leaving_atom": 94}, {"atoms": "B3–O4", "group": "OH", "length_ang": 1.368, "bond_order": 1.0, "charge": -0.77, "hydrogen_bonds_accepted": 0, "angle_from_the_leaving_atom": 96}, {"atoms": "B3–O5", "group": "OH", "length_ang": 1.379, "bond_order": 0.96, "charge": -0.73, "hydrogen_bonds_accepted": 1, "angle_from_the_leaving_atom": 99}]}, {"point": "intermediate 2", "what": "an intermediate with the bond broken and nothing in its place", "molecules": "BH₃O₄ + H₂O₂ + OH⁻ + 3 H₂O", "free_energy_at_25_C_kJ_per_mol": {"ωB97M-V": 45.5, "PBE0-D3(BJ)": 31.9, "r²SCAN-D4": 24.6, "LC-ωPBE-D3(BJ)": 47.9, "CCSD(T)": 51.9, "ωB97M-V in C-PCM": 23.7}, "energy_without_thermal_terms_by_ωB97M-V_kJ_per_mol": -2.2, "centre": "B3", "centre's_charge": 0.96, "centre's_neighbours": [{"atoms": "B3–O6", "group": "OH, which leaves", "length_ang": 3.751, "bond_order": 0, "charge": -0.87, "hydrogen_bonds_accepted": 3}, {"atoms": "B3–O2", "group": "O(O)", "length_ang": 1.392, "bond_order": 0.9, "charge": -0.45, "hydrogen_bonds_accepted": 0, "angle_from_the_leaving_atom": 50}, {"atoms": "B3–O4", "group": "OH", "length_ang": 1.358, "bond_order": 1.04, "charge": -0.76, "hydrogen_bonds_accepted": 0, "angle_from_the_leaving_atom": 128}, {"atoms": "B3–O5", "group": "OH", "length_ang": 1.366, "bond_order": 1.01, "charge": -0.75, "hydrogen_bonds_accepted": 0, "angle_from_the_leaving_atom": 93}]}, {"point": "saddle 4", "what": "Between the two ends of its descents, H16 moves from O7 to O6.", "unstable_mode_per_cm": "565i", "that_mode_mostly_changes": ["O6–H16", "O7–H16"], "free_energy_at_25_C_kJ_per_mol": {"ωB97M-V": 47.3, "PBE0-D3(BJ)": 32.8, "r²SCAN-D4": 22.3, "LC-ωPBE-D3(BJ)": 50.4, "CCSD(T)": 57.1, "ωB97M-V in C-PCM": 27.6}, "energy_without_thermal_terms_by_ωB97M-V_kJ_per_mol": -2.1, "centre": "B3", "centre's_charge": 0.95, "centre's_neighbours": [{"atoms": "B3–O6", "group": "OH, which leaves", "length_ang": 4.402, "bond_order": 0, "charge": -0.86, "hydrogen_bonds_accepted": 3}, {"atoms": "B3–O2", "group": "O(O)", "length_ang": 1.393, "bond_order": 0.91, "charge": -0.43, "hydrogen_bonds_accepted": 0, "angle_from_the_leaving_atom": 92}, {"atoms": "B3–O4", "group": "OH", "length_ang": 1.371, "bond_order": 1.0, "charge": -0.74, "hydrogen_bonds_accepted": 0, "angle_from_the_leaving_atom": 133}, {"atoms": "B3–O5", "group": "OH", "length_ang": 1.353, "bond_order": 1.04, "charge": -0.73, "hydrogen_bonds_accepted": 1, "angle_from_the_leaving_atom": 50}], "other_changing_bonds": [{"atoms": "O6–H16", "length_ang": 1.25, "bond_order": 0.4}, {"atoms": "O7–H16", "length_ang": 1.176, "bond_order": 0.46}]}, "intermediate 1", "saddle 2", "the products' complex"], "barrier_at_25_C_kJ_per_mol": {"ωB97M-V": 68.4, "PBE0-D3(BJ)": 62.1, "r²SCAN-D4": 51.3, "LC-ωPBE-D3(BJ)": 75.6, "CCSD(T)": 76.9, "ωB97M-V in C-PCM": 54.6}}, "net_reaction": {"about": "That bond's reaction with the neutral reagent, between separate molecules in the continuum with no explicit water, each at 1 mol/L but for water, which is pure. Against eight measured equilibria, ωB97M-V's net reactions are 28 kJ/mol (109%) too favourable for the four in which HF replaces a borate's OH, and 6 (47%) off on average for the rest.", "smiles": "OO + OO[B-](O)(O)O >> O + OO[B-](O)(O)OO", "free_energy_at_25_C_kJ_per_mol": {"ωB97M-V": -10.0, "PBE0-D3(BJ)": -8.7, "r²SCAN-D4": -13.8, "LC-ωPBE-D3(BJ)": -7.8, "CCSD(T)": -12.2, "ωB97M-V in C-PCM": -12.3}, "energy_without_thermal_terms_by_ωB97M-V_kJ_per_mol": -20.3}, "other_saddles_or_held_points": {"about": "These are the structures' own B3LYP-D4 energies, with no thermal terms, above the reactants' complex. None is on the paths above.", "list": [{"between": ["intermediate 1", "an intermediate with the bond broken and nothing in its place"], "is_a_saddle": true, "energy_kJ_per_mol": 36.6, "changing_bonds_ang": ["O–H 1.18", "O–H 1.25"]}, {"between": ["the products' complex", "intermediate 2"], "is_a_saddle": true, "energy_kJ_per_mol": 68.5, "changing_bonds_ang": ["B–O 2.39", "O–H 1.06", "O–H 1.45"]}, {"between": ["the products' complex", "an intermediate with the bond broken and nothing in its place"], "is_a_saddle": true, "energy_kJ_per_mol": 72.4, "changing_bonds_ang": ["B–O 2.05"]}, {"between": ["the reactants' complex", "an intermediate with the bond broken and nothing in its place"], "is_a_saddle": true, "energy_kJ_per_mol": 77.5, "changing_bonds_ang": ["B–O 1.97", "O–H 1.03", "O–H 1.53"]}]}, "starts_in_the_search": 9676, "series": ["OO[B-:1](O)(O)[OH:2] with each etchant"], "structures_ang": {"the separate cluster": ["O -1.909 -0.327 0.391", "O -0.998 0.630 -0.215", "B 0.422 0.073 -0.206", "O 0.887 -0.087 1.175", "O 1.199 1.091 -0.902", "O 0.492 -1.210 -0.901", "H -1.724 -0.232 1.343", "H 0.824 0.751 1.655", "H 0.935 1.152 -1.831", "H -0.129 -1.840 -0.508"], "the reactants' complex": ["O 0.662 2.155 0.341", "O -0.184 1.118 0.894", "B -1.485 0.970 0.117", "O -1.262 0.787 -1.315", "O -2.325 2.144 0.323", "O -2.037 -0.289 0.631", "O 1.814 -1.372 1.531", "O 1.108 -0.549 2.485", "O -0.267 -2.353 0.193", "O 2.452 0.340 -0.620", "O 0.536 -1.006 -2.125", "H 1.370 1.600 -0.085", "H -1.062 1.634 -1.737", "H -2.326 2.412 1.252", "H -2.322 -0.202 1.551", "H 1.062 -1.846 1.057", "H 0.633 0.112 1.899", "H 0.033 -2.094 -0.705", "H -0.942 -1.659 0.408", "H 1.900 -0.121 -1.291", "H 2.373 -0.246 0.166", "H 0.439 -1.200 -3.069", "H -0.169 -0.334 -1.902"], "saddle 1": ["O -0.845 -0.885 2.119", "O -0.639 -1.481 0.819", "B -1.704 -1.160 -0.096", "O -1.660 -1.813 -1.305", "O -2.947 -0.829 0.415", "O -0.998 0.677 -0.661", "O 1.574 0.161 -1.052", "O 1.940 -0.764 0.026", "O 2.088 2.270 0.397", "O 0.669 -1.664 -2.682", "O -0.116 1.698 1.846", "H -0.487 0.043 2.019", "H -0.018 0.516 -0.843", "H -2.881 -0.592 1.354", "H -0.777 -1.835 -1.755", "H -0.987 1.245 0.132", "H 1.064 -1.076 0.347", "H 1.961 3.077 -0.123", "H 1.921 1.506 -0.248", "H 1.262 -2.426 -2.601", "H 1.089 -0.937 -2.116", "H -0.240 2.288 2.604", "H 0.729 1.980 1.401"], "intermediate 1": ["O 1.177 0.381 -0.191", "O 0.882 1.773 0.102", "B -0.422 2.171 -0.112", "O -1.418 1.439 -0.680", "O -0.743 3.446 0.300", "O -0.817 -2.858 -0.491", "O 0.540 -0.611 -2.461", "O -0.865 -0.771 -2.159", "O -0.033 -1.177 1.489", "O 3.735 0.083 0.476", "O -2.555 -0.005 1.636", "H -1.704 -3.195 -0.292", "H -1.165 0.594 -1.128", "H -0.014 3.901 0.745", "H -0.542 -2.351 0.317", "H 0.867 -0.134 -1.616", "H -0.884 -1.594 -1.586", "H 0.472 -0.533 0.885", "H 0.570 -1.411 2.210", "H 4.254 0.517 -0.216", "H 2.781 0.221 0.204", "H -1.685 -0.460 1.706", "H -2.429 0.572 0.862"], "saddle 2": ["O -2.577 -0.290 -2.085", "O -2.475 -0.562 -0.673", "B -1.440 0.161 -0.030", "O -1.357 -0.203 1.299", "O -0.976 1.320 -0.592", "O -0.760 -2.102 -2.790", "O 0.311 -1.151 -0.663", "O 0.301 -2.200 0.351", "O 0.079 1.468 2.882", "O 1.313 2.280 0.613", "O 2.533 0.094 -0.285", "H -1.975 -0.996 -2.465", "H -0.823 0.406 1.871", "H -0.212 1.729 -0.124", "H -0.278 -1.802 -1.935", "H -1.051 -3.011 -2.621", "H -0.279 -1.787 1.024", "H 0.699 0.985 3.449", "H 0.634 1.856 2.162", "H 1.887 1.528 0.289", "H 1.758 3.104 0.365", "H 3.022 -0.394 0.392", "H 1.666 -0.434 -0.435"], "the products' complex": ["O 0.948 -1.885 -2.409", "O 1.106 -0.473 -2.106", "B 1.010 -0.254 -0.635", "O 1.230 1.175 -0.443", "O 1.999 -0.989 0.134", "O -1.792 -1.954 -2.606", "O -0.308 -0.723 -0.108", "O -1.383 0.000 -0.765", "O 1.758 -0.438 2.854", "O 0.358 1.907 2.019", "O -2.250 1.421 1.351", "H -0.032 -1.966 -2.541", "H 0.644 1.691 -1.016", "H 1.972 -1.930 -0.089", "H -1.868 -1.209 -1.964", "H 1.275 0.408 2.768", "H -1.789 0.501 -0.003", "H -2.133 -1.602 -3.442", "H 1.877 -0.711 1.914", "H 0.654 2.805 2.234", "H 0.728 1.707 1.117", "H -1.351 1.652 1.696", "H -2.650 0.866 2.037"], "saddle 3": ["O -0.898 2.329 -0.007", "O -0.002 1.561 -0.842", "B 1.126 1.107 -0.132", "O 2.016 0.347 -0.841", "O 1.544 1.730 1.025", "O -0.023 -0.698 0.840", "O 0.423 -2.453 -0.890", "O 0.537 -1.601 -2.057", "O 2.701 0.012 2.940", "O -2.063 -0.882 -2.218", "O -2.309 0.121 0.310", "H -1.589 1.632 0.197", "H 1.551 -0.285 -1.441", "H 0.858 2.323 1.372", "H 0.250 -0.885 1.748", "H 0.267 -1.754 -0.111", "H -0.407 -1.305 -2.201", "H 2.294 0.609 2.277", "H 2.579 -0.874 2.568", "H -2.219 -0.146 -2.829", "H -2.253 -0.512 -1.317", "H -2.989 -0.095 0.964", "H -1.390 -0.284 0.646"], "intermediate 2": ["O -0.442 -2.463 0.263", "O -0.323 -1.538 1.373", "B 0.831 -1.760 2.119", "O 1.113 -0.898 3.130", "O 1.661 -2.816 1.870", "O 0.425 -0.998 -1.532", "O 1.173 1.074 -0.214", "O -0.104 1.563 0.246", "O -0.274 1.407 2.986", "O -1.057 2.725 -1.960", "O -1.045 0.339 -3.230", "H -0.068 -1.856 -0.552", "H -0.446 2.092 -0.531", "H 1.313 -3.336 1.123", "H 1.186 -1.419 -1.958", "H 0.910 0.224 -0.737", "H 0.548 -0.079 3.133", "H -1.210 1.314 3.221", "H -0.270 1.541 2.009", "H -0.427 3.304 -2.415", "H -1.079 1.885 -2.496", "H -1.920 -0.076 -3.256", "H -0.495 -0.227 -2.593"], "saddle 4": ["O -1.689 1.376 -1.220", "O -1.206 2.204 -0.144", "B 0.164 2.092 0.081", "O 0.658 2.843 1.116", "O 1.027 1.319 -0.619", "O 0.103 -2.234 -0.733", "O 1.408 -1.569 1.196", "O 2.469 -0.725 0.674", "O -0.510 -0.203 2.472", "O 0.550 -0.417 -2.557", "O -1.984 -0.828 0.165", "H -1.859 0.501 -0.734", "H -0.014 3.367 1.579", "H -0.265 -0.301 -3.067", "H 0.145 -3.186 -0.899", "H 0.814 -1.936 0.250", "H 1.984 0.040 0.289", "H 0.273 -0.649 2.040", "H -0.241 0.719 2.601", "H 0.690 0.762 -1.380", "H 0.367 -1.191 -1.933", "H -1.285 -1.440 -0.203", "H -1.599 -0.545 1.027"]}, "run_times": ["search by a learned potential (OrbMol-v2) plus a model of solvation, 3 runs (11 to 23 atoms): 88 to 1,418 s each on 16 vCPUs (AMD EPYC).", "convergence of saddles, with the descents to their ends, by B3LYP-D4 in C-PCM water, in PySCF, 8 runs (23 atoms): 308 to 861 s each on 8 vCPUs (AMD EPYC).", "relaxation of the lowest candidates by B3LYP-D4 in C-PCM water, in PySCF, 6 runs (23 atoms): 50 to 363 s each on 8 vCPUs (AMD EPYC).", "vibrations by B3LYP-D4 in C-PCM water, in PySCF, 8 runs (23 atoms): 438 to 793 s each on 16 vCPUs (AMD EPYC, Intel Xeon).", "search by a learned potential (OrbMol-v2) plus a model of solvation, 3 runs (3 to 10 atoms): 10 to 315 s each on 4 vCPUs (AMD EPYC).", "relaxation of the lowest candidates by B3LYP-D4 in C-PCM water, in PySCF, 5 runs (3 to 13 atoms): 17 to 130 s each on 4 vCPUs (AMD EPYC).", "vibrations by B3LYP-D4 in C-PCM water, in PySCF, 5 runs (3 to 13 atoms): 7 to 184 s each on 4 vCPUs (AMD EPYC, Intel Xeon).", "def2-TZVPD single points in PySCF, in four functionals in SMD water, and in ωB97M-V also in C-PCM and a vacuum, 13 runs (3 to 23 atoms): 18 to 922 s each on 4 vCPUs (AMD EPYC, Intel Xeon)."]}